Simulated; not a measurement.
{"series": "on α-cristobalite SiO₂(101) with 4.9 single silanols per nm²: first GaL₃ binds at O–H and loses L as HL; and in this step H₂O replaces the grafted group's L with OH, releasing HL, helped by one H₂O from the gas, which passes the proton on", "what_changes": "the ligand L", "about": "These values are gathered from the members' own records, and the series may have further members that aren't given here. A pair of members is compared in the methods that have both. The methods disagree on it if two put it in opposite orders, each by more than any stated margin, and it's otherwise too close to tell if one is within that margin. Signs are counted likewise. A percentage is null where the mean size is within the margin. Agreement between methods doesn't show that they're right.", "quantities": [{"quantity": "the barrier from the lowest earlier minimum on the surface to the saddle, in eV", "methods_and_checks": ["Plane-wave PAW DFT on slabs in the DFT code, with no zero-point terms. A learned potential proposed the structures, r²SCAN+rVV10 converged them, and any other method is a single point on those. This sort of step missed our check against measurements. Against 4 measured apparent activation energies, of silanes with silica's OH and of water with Al–CH₃, with zero-point terms added, r²SCAN+rVV10 was off by 0.27 eV on average (31% of their mean size), and too low in 2. On the same structures the error was 0.26 eV (30%) in HSE06-D3(BJ), 0.28 eV (33%) in rev-vdW-DF2, 0.48 eV (56%) in RPBE. Of 5 differences over 0.3 eV between those cases, r²SCAN+rVV10 had the right sign in 3, and was off by 0.45 eV (55%) on average. One reference was measured in supercritical CO₂, and one is our slope through two measured rates. No barrier of a metal precursor, or on a nitride, was checked. As a rough test of energies, one molecule's ligand exchanges in r²SCAN+rVV10 released this share of a whole cycle's measured heat, which includes the film's condensation: 72% for Al₂O₃. RPBE has no dispersion term, so can put a state that dispersion binds, as it does a large adsorbed molecule, far too high. The methods' agreement is therefore also counted without it. A value “on a cluster” is a hybrid's on the slab, corrected to the named method on a cluster that is cut from it, and so isn't independent of that hybrid's."], "members": [{"member": "Et", "r²SCAN+rVV10": 1.05, "CCSD(T) on a cluster": 1.32, "HSE06-D3(BJ)": 1.17, "rev-vdW-DF2": 1.01, "RPBE": 1.07, "ωB97M-V": 1.27}, {"member": "Me", "r²SCAN+rVV10": 1.19, "CCSD(T) on a cluster": 1.41, "HSE06-D3(BJ)": 1.28, "rev-vdW-DF2": 1.18, "RPBE": 1.19, "ωB97M-V": 1.38}], "agreement": {"margin": 0.03, "all methods but CCSD(T) on a cluster and RPBE": {"on_each_member's_sign": {"agree": 2, "disagree": 0}, "on_each_pair's_order": {"agree": 1, "disagree": 0}}, "all methods": {"on_each_member's_sign": {"agree": 2, "disagree": 0}, "on_each_pair's_order": {"agree": 1, "disagree": 0}}, "HSE06-D3(BJ) against r²SCAN+rVV10": {"on_each_member's_sign": {"agree": 2, "disagree": 0}, "on_each_pair's_order": {"agree": 1, "disagree": 0}, "mean_difference": 0.105, "mean_absolute_difference_as_percent_of_the_mean_size": 9.4, "mean_absolute_difference_in_changes_between_members_as_percent_of_their_mean_size": 21.4}, "rev-vdW-DF2 against r²SCAN+rVV10": {"on_each_member's_sign": {"agree": 2, "disagree": 0}, "on_each_pair's_order": {"agree": 1, "disagree": 0}, "mean_difference": -0.025, "mean_absolute_difference_as_percent_of_the_mean_size": 2.2, "mean_absolute_difference_in_changes_between_members_as_percent_of_their_mean_size": 21.4}, "ωB97M-V against r²SCAN+rVV10": {"on_each_member's_sign": {"agree": 2, "disagree": 0}, "on_each_pair's_order": {"agree": 1, "disagree": 0}, "mean_difference": 0.205, "mean_absolute_difference_as_percent_of_the_mean_size": 18.3, "mean_absolute_difference_in_changes_between_members_as_percent_of_their_mean_size": 21.4}, "CCSD(T) on a cluster against r²SCAN+rVV10": {"on_each_member's_sign": {"agree": 2, "disagree": 0}, "on_each_pair's_order": {"agree": 1, "disagree": 0}, "mean_difference": 0.245, "mean_absolute_difference_as_percent_of_the_mean_size": 21.9, "mean_absolute_difference_in_changes_between_members_as_percent_of_their_mean_size": 35.7}, "RPBE against r²SCAN+rVV10": {"on_each_member's_sign": {"agree": 2, "disagree": 0}, "on_each_pair's_order": {"agree": 1, "disagree": 0}, "mean_difference": 0.01, "mean_absolute_difference_as_percent_of_the_mean_size": 0.9, "mean_absolute_difference_in_changes_between_members_as_percent_of_their_mean_size": 14.3}}}, {"quantity": "the largest rise on the whole way from the reactants to the products, any desorption included, in eV", "methods_and_checks": ["Plane-wave PAW DFT on slabs in the DFT code, with no zero-point terms. A learned potential proposed the structures, r²SCAN+rVV10 converged them, and any other method is a single point on those. This sort of step missed our check against measurements. Against 4 measured apparent activation energies, of silanes with silica's OH and of water with Al–CH₃, with zero-point terms added, r²SCAN+rVV10 was off by 0.27 eV on average (31% of their mean size), and too low in 2. On the same structures the error was 0.26 eV (30%) in HSE06-D3(BJ), 0.28 eV (33%) in rev-vdW-DF2, 0.48 eV (56%) in RPBE. Of 5 differences over 0.3 eV between those cases, r²SCAN+rVV10 had the right sign in 3, and was off by 0.45 eV (55%) on average. One reference was measured in supercritical CO₂, and one is our slope through two measured rates. No barrier of a metal precursor, or on a nitride, was checked. As a rough test of energies, one molecule's ligand exchanges in r²SCAN+rVV10 released this share of a whole cycle's measured heat, which includes the film's condensation: 72% for Al₂O₃. RPBE has no dispersion term, so can put a state that dispersion binds, as it does a large adsorbed molecule, far too high. The methods' agreement is therefore also counted without it. A value “on a cluster” is a hybrid's on the slab, corrected to the named method on a cluster that is cut from it, and so isn't independent of that hybrid's."], "members": [{"member": "Et", "r²SCAN+rVV10": 1.05, "CCSD(T) on a cluster": 1.32, "HSE06-D3(BJ)": 1.17, "rev-vdW-DF2": 1.01, "RPBE": 1.07, "ωB97M-V": 1.27}, {"member": "Me", "r²SCAN+rVV10": 1.19, "CCSD(T) on a cluster": 1.41, "HSE06-D3(BJ)": 1.28, "rev-vdW-DF2": 1.18, "RPBE": 1.19, "ωB97M-V": 1.38}], "agreement": {"margin": 0.03, "all methods but CCSD(T) on a cluster and RPBE": {"on_each_member's_sign": {"agree": 2, "disagree": 0}, "on_each_pair's_order": {"agree": 1, "disagree": 0}}, "all methods": {"on_each_member's_sign": {"agree": 2, "disagree": 0}, "on_each_pair's_order": {"agree": 1, "disagree": 0}}, "HSE06-D3(BJ) against r²SCAN+rVV10": {"on_each_member's_sign": {"agree": 2, "disagree": 0}, "on_each_pair's_order": {"agree": 1, "disagree": 0}, "mean_difference": 0.105, "mean_absolute_difference_as_percent_of_the_mean_size": 9.4, "mean_absolute_difference_in_changes_between_members_as_percent_of_their_mean_size": 21.4}, "rev-vdW-DF2 against r²SCAN+rVV10": {"on_each_member's_sign": {"agree": 2, "disagree": 0}, "on_each_pair's_order": {"agree": 1, "disagree": 0}, "mean_difference": -0.025, "mean_absolute_difference_as_percent_of_the_mean_size": 2.2, "mean_absolute_difference_in_changes_between_members_as_percent_of_their_mean_size": 21.4}, "ωB97M-V against r²SCAN+rVV10": {"on_each_member's_sign": {"agree": 2, "disagree": 0}, "on_each_pair's_order": {"agree": 1, "disagree": 0}, "mean_difference": 0.205, "mean_absolute_difference_as_percent_of_the_mean_size": 18.3, "mean_absolute_difference_in_changes_between_members_as_percent_of_their_mean_size": 21.4}, "CCSD(T) on a cluster against r²SCAN+rVV10": {"on_each_member's_sign": {"agree": 2, "disagree": 0}, "on_each_pair's_order": {"agree": 1, "disagree": 0}, "mean_difference": 0.245, "mean_absolute_difference_as_percent_of_the_mean_size": 21.9, "mean_absolute_difference_in_changes_between_members_as_percent_of_their_mean_size": 35.7}, "RPBE against r²SCAN+rVV10": {"on_each_member's_sign": {"agree": 2, "disagree": 0}, "on_each_pair's_order": {"agree": 1, "disagree": 0}, "mean_difference": 0.01, "mean_absolute_difference_as_percent_of_the_mean_size": 0.9, "mean_absolute_difference_in_changes_between_members_as_percent_of_their_mean_size": 14.3}}}, {"quantity": "the saddle's energy from the gas, in eV", "methods_and_checks": ["Plane-wave PAW DFT on slabs in the DFT code, with no zero-point terms. A learned potential proposed the structures, r²SCAN+rVV10 converged them, and any other method is a single point on those. This sort of step missed our check against measurements. Against 4 measured apparent activation energies, of silanes with silica's OH and of water with Al–CH₃, with zero-point terms added, r²SCAN+rVV10 was off by 0.27 eV on average (31% of their mean size), and too low in 2. On the same structures the error was 0.26 eV (30%) in HSE06-D3(BJ), 0.28 eV (33%) in rev-vdW-DF2, 0.48 eV (56%) in RPBE. Of 5 differences over 0.3 eV between those cases, r²SCAN+rVV10 had the right sign in 3, and was off by 0.45 eV (55%) on average. One reference was measured in supercritical CO₂, and one is our slope through two measured rates. No barrier of a metal precursor, or on a nitride, was checked. As a rough test of energies, one molecule's ligand exchanges in r²SCAN+rVV10 released this share of a whole cycle's measured heat, which includes the film's condensation: 72% for Al₂O₃. RPBE has no dispersion term, so can put a state that dispersion binds, as it does a large adsorbed molecule, far too high. The methods' agreement is therefore also counted without it. A value “on a cluster” is a hybrid's on the slab, corrected to the named method on a cluster that is cut from it, and so isn't independent of that hybrid's."], "members": [{"member": "Et", "r²SCAN+rVV10": -0.47, "CCSD(T) on a cluster": -0.08, "HSE06-D3(BJ)": -0.34, "rev-vdW-DF2": -0.35, "RPBE": 0.2, "ωB97M-V": -0.13}, {"member": "Me", "r²SCAN+rVV10": -0.41, "CCSD(T) on a cluster": -0.02, "HSE06-D3(BJ)": -0.28, "rev-vdW-DF2": -0.3, "RPBE": 0.3, "ωB97M-V": -0.07}], "agreement": {"margin": 0.03, "all methods but CCSD(T) on a cluster and RPBE": {"on_each_member's_sign": {"agree": 2, "disagree": 0}, "on_each_pair's_order": {"agree": 1, "disagree": 0}}, "all methods": {"on_each_member's_sign": {"agree": 0, "disagree": 2}, "on_each_pair's_order": {"agree": 1, "disagree": 0}}, "HSE06-D3(BJ) against r²SCAN+rVV10": {"on_each_member's_sign": {"agree": 2, "disagree": 0}, "on_each_pair's_order": {"agree": 1, "disagree": 0}, "mean_difference": 0.13, "mean_absolute_difference_as_percent_of_the_mean_size": 29.5, "mean_absolute_difference_in_changes_between_members_as_percent_of_their_mean_size": 0.0}, "rev-vdW-DF2 against r²SCAN+rVV10": {"on_each_member's_sign": {"agree": 2, "disagree": 0}, "on_each_pair's_order": {"agree": 1, "disagree": 0}, "mean_difference": 0.115, "mean_absolute_difference_as_percent_of_the_mean_size": 26.1, "mean_absolute_difference_in_changes_between_members_as_percent_of_their_mean_size": 16.7}, "ωB97M-V against r²SCAN+rVV10": {"on_each_member's_sign": {"agree": 2, "disagree": 0}, "on_each_pair's_order": {"agree": 1, "disagree": 0}, "mean_difference": 0.34, "mean_absolute_difference_as_percent_of_the_mean_size": 77.3, "mean_absolute_difference_in_changes_between_members_as_percent_of_their_mean_size": 0.0}, "CCSD(T) on a cluster against r²SCAN+rVV10": {"on_each_member's_sign": {"agree": 1, "disagree": 0, "too_close_to_tell": 1}, "on_each_pair's_order": {"agree": 1, "disagree": 0}, "mean_difference": 0.39, "mean_absolute_difference_as_percent_of_the_mean_size": 88.6, "mean_absolute_difference_in_changes_between_members_as_percent_of_their_mean_size": 0.0}, "RPBE against r²SCAN+rVV10": {"on_each_member's_sign": {"agree": 0, "disagree": 2}, "on_each_pair's_order": {"agree": 1, "disagree": 0}, "mean_difference": 0.69, "mean_absolute_difference_as_percent_of_the_mean_size": 156.8, "mean_absolute_difference_in_changes_between_members_as_percent_of_their_mean_size": 66.7}}}, {"quantity": "the adsorption energy, in eV", "methods_and_checks": ["Plane-wave PAW DFT on slabs in the DFT code, with no zero-point terms. A learned potential proposed the structures, r²SCAN+rVV10 converged them, and any other method is a single point on those. This sort of step missed our check against measurements. Against 4 measured apparent activation energies, of silanes with silica's OH and of water with Al–CH₃, with zero-point terms added, r²SCAN+rVV10 was off by 0.27 eV on average (31% of their mean size), and too low in 2. On the same structures the error was 0.26 eV (30%) in HSE06-D3(BJ), 0.28 eV (33%) in rev-vdW-DF2, 0.48 eV (56%) in RPBE. Of 5 differences over 0.3 eV between those cases, r²SCAN+rVV10 had the right sign in 3, and was off by 0.45 eV (55%) on average. One reference was measured in supercritical CO₂, and one is our slope through two measured rates. No barrier of a metal precursor, or on a nitride, was checked. As a rough test of energies, one molecule's ligand exchanges in r²SCAN+rVV10 released this share of a whole cycle's measured heat, which includes the film's condensation: 72% for Al₂O₃. RPBE has no dispersion term, so can put a state that dispersion binds, as it does a large adsorbed molecule, far too high. The methods' agreement is therefore also counted without it. A value “on a cluster” is a hybrid's on the slab, corrected to the named method on a cluster that is cut from it, and so isn't independent of that hybrid's."], "members": [{"member": "Et", "note": "In its adsorbed state a bond of the surface's own has already changed.", "r²SCAN+rVV10": -1.53, "CCSD(T) on a cluster": -1.4, "HSE06-D3(BJ)": -1.5, "rev-vdW-DF2": -1.36, "RPBE": -0.87, "ωB97M-V": -1.4}, {"member": "Me", "note": "In its adsorbed state a bond of the surface's own has already changed.", "r²SCAN+rVV10": -1.6, "CCSD(T) on a cluster": -1.43, "HSE06-D3(BJ)": -1.56, "rev-vdW-DF2": -1.48, "RPBE": -0.89, "ωB97M-V": -1.45}], "agreement": {"margin": 0.03, "all methods but CCSD(T) on a cluster and RPBE": {"on_each_member's_sign": {"agree": 2, "disagree": 0}, "on_each_pair's_order": {"agree": 1, "disagree": 0}}, "all methods": {"on_each_member's_sign": {"agree": 2, "disagree": 0}, "on_each_pair's_order": {"agree": 0, "disagree": 0, "too_close_to_tell": 1}}, "HSE06-D3(BJ) against r²SCAN+rVV10": {"on_each_member's_sign": {"agree": 2, "disagree": 0}, "on_each_pair's_order": {"agree": 1, "disagree": 0}, "mean_difference": 0.035, "mean_absolute_difference_as_percent_of_the_mean_size": 2.2, "mean_absolute_difference_in_changes_between_members_as_percent_of_their_mean_size": 14.3}, "rev-vdW-DF2 against r²SCAN+rVV10": {"on_each_member's_sign": {"agree": 2, "disagree": 0}, "on_each_pair's_order": {"agree": 1, "disagree": 0}, "mean_difference": 0.145, "mean_absolute_difference_as_percent_of_the_mean_size": 9.3, "mean_absolute_difference_in_changes_between_members_as_percent_of_their_mean_size": 71.4}, "ωB97M-V against r²SCAN+rVV10": {"on_each_member's_sign": {"agree": 2, "disagree": 0}, "on_each_pair's_order": {"agree": 1, "disagree": 0}, "mean_difference": 0.14, "mean_absolute_difference_as_percent_of_the_mean_size": 8.9, "mean_absolute_difference_in_changes_between_members_as_percent_of_their_mean_size": 28.6}, "CCSD(T) on a cluster against r²SCAN+rVV10": {"on_each_member's_sign": {"agree": 2, "disagree": 0}, "on_each_pair's_order": {"agree": 0, "disagree": 0, "too_close_to_tell": 1}, "mean_difference": 0.15, "mean_absolute_difference_as_percent_of_the_mean_size": 9.6, "mean_absolute_difference_in_changes_between_members_as_percent_of_their_mean_size": 57.1}, "RPBE against r²SCAN+rVV10": {"on_each_member's_sign": {"agree": 2, "disagree": 0}, "on_each_pair's_order": {"agree": 0, "disagree": 0, "too_close_to_tell": 1}, "mean_difference": 0.685, "mean_absolute_difference_as_percent_of_the_mean_size": 43.8, "mean_absolute_difference_in_changes_between_members_as_percent_of_their_mean_size": 71.4}}}, {"quantity": "the reaction energy, in eV", "methods_and_checks": ["Plane-wave PAW DFT on slabs in the DFT code, with no zero-point terms. A learned potential proposed the structures, r²SCAN+rVV10 converged them, and any other method is a single point on those. This sort of step missed our check against measurements. Against 4 measured apparent activation energies, of silanes with silica's OH and of water with Al–CH₃, with zero-point terms added, r²SCAN+rVV10 was off by 0.27 eV on average (31% of their mean size), and too low in 2. On the same structures the error was 0.26 eV (30%) in HSE06-D3(BJ), 0.28 eV (33%) in rev-vdW-DF2, 0.48 eV (56%) in RPBE. Of 5 differences over 0.3 eV between those cases, r²SCAN+rVV10 had the right sign in 3, and was off by 0.45 eV (55%) on average. One reference was measured in supercritical CO₂, and one is our slope through two measured rates. No barrier of a metal precursor, or on a nitride, was checked. As a rough test of energies, one molecule's ligand exchanges in r²SCAN+rVV10 released this share of a whole cycle's measured heat, which includes the film's condensation: 72% for Al₂O₃. RPBE has no dispersion term, so can put a state that dispersion binds, as it does a large adsorbed molecule, far too high. The methods' agreement is therefore also counted without it. A value “on a cluster” is a hybrid's on the slab, corrected to the named method on a cluster that is cut from it, and so isn't independent of that hybrid's."], "members": [{"member": "Et", "r²SCAN+rVV10": -1.19, "HSE06-D3(BJ)": -1.11, "rev-vdW-DF2": -1.1, "RPBE": -1.32, "ωB97M-V": -1.09}, {"member": "Me", "r²SCAN+rVV10": -1.16, "CCSD(T) on a cluster": -1.11, "HSE06-D3(BJ)": -1.08, "rev-vdW-DF2": -1.09, "RPBE": -1.13, "ωB97M-V": -1.07}], "agreement": {"margin": 0.03, "all methods but RPBE and CCSD(T) on a cluster": {"on_each_member's_sign": {"agree": 2, "disagree": 0}, "on_each_pair's_order": {"agree": 0, "disagree": 0, "too_close_to_tell": 1}}, "all methods": {"on_each_member's_sign": {"agree": 2, "disagree": 0}, "on_each_pair's_order": {"agree": 0, "disagree": 0, "too_close_to_tell": 1}}, "HSE06-D3(BJ) against r²SCAN+rVV10": {"on_each_member's_sign": {"agree": 2, "disagree": 0}, "on_each_pair's_order": {"agree": 0, "disagree": 0, "too_close_to_tell": 1}, "mean_difference": 0.08, "mean_absolute_difference_as_percent_of_the_mean_size": 6.8, "mean_absolute_difference_in_changes_between_members_as_percent_of_their_mean_size": 0.0}, "rev-vdW-DF2 against r²SCAN+rVV10": {"on_each_member's_sign": {"agree": 2, "disagree": 0}, "on_each_pair's_order": {"agree": 0, "disagree": 0, "too_close_to_tell": 1}, "mean_difference": 0.08, "mean_absolute_difference_as_percent_of_the_mean_size": 6.8, "mean_absolute_difference_in_changes_between_members_as_percent_of_their_mean_size": 66.7}, "ωB97M-V against r²SCAN+rVV10": {"on_each_member's_sign": {"agree": 2, "disagree": 0}, "on_each_pair's_order": {"agree": 0, "disagree": 0, "too_close_to_tell": 1}, "mean_difference": 0.095, "mean_absolute_difference_as_percent_of_the_mean_size": 8.1, "mean_absolute_difference_in_changes_between_members_as_percent_of_their_mean_size": 33.3}, "RPBE against r²SCAN+rVV10": {"on_each_member's_sign": {"agree": 2, "disagree": 0}, "on_each_pair's_order": {"agree": 0, "disagree": 0, "too_close_to_tell": 1}, "mean_difference": -0.05, "mean_absolute_difference_as_percent_of_the_mean_size": 6.8, "mean_absolute_difference_in_changes_between_members_as_percent_of_their_mean_size": 533.3}}}]}